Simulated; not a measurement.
{"title": "ClF₃ breaking its Cl–F bond, on bare monoclinic ZrO₂(001)", "sort": "an etchant's dissociation", "process": "chemical etching, by neutral molecules or atoms in a vacuum, with no ions, light or solvent", "equation": "the surface + ClF₃(g) → ClF (near the surface, with no covalent bond to it) + 2 F (each on 2 Zr), with the surface's O67–Zr86 and O70–O94 formed", "notation": "A star marks an atom that is bound to the rest of the solid, a dot a dangling bond, and (g) one molecule or atom in the gas.", "surface": "bare monoclinic ZrO₂(001).", "molecules": ["ClF₃, chlorine trifluoride"], "series": [{"series": "A molecule breaks one of its bonds on a bare surface (the surface: bare monoclinic ZrO₂(001))", "what_changes": "the etchant", "here": "ClF₃"}, {"series": "A molecule breaks one of its bonds on a bare surface (the etchant: ClF₃)", "what_changes": "the surface and its site", "here": "bare monoclinic ZrO₂(001)"}], "method": {"slab": "The slab was cut from the bulk crystal, with 4 trilayers, of which the lowest is held. Its back is bare and relaxed. For this record DFT relaxed all but the 24 held atoms of the slab's 96 (Zr₃₂O₆₄), in a periodic cell of 10.26 by 10.46 Å at 90° (1.07 nm²) that is 27.5 Å high.", "dft": "Plane-wave PAW DFT, with a cutoff of 570 eV (around which the plane waves fade out), the Γ point alone, Gaussian smearing of 0.01 eV and a dipole correction. Each gas is one molecule in a box, at the same cutoff. Structures were converged on r²SCAN+rVV10's own forces, to 0.03 eV/Å unless a doubt says otherwise, by our optimiser, in which a learned potential only chooses the next point. Each energy is then a single point with a search for lower electronic states, magnetic ones included. The values in HSE06-D3(BJ), rev-vdW-DF2, RPBE and ωB97M-V are such single points on r²SCAN+rVV10's structures, and not those methods' own minima or saddles. RPBE has no dispersion term, so can put a state that dispersion binds, as it does a large adsorbed molecule, far too high.", "search": "Paths were searched with the potential PET-MAD (PET-MAD-S 1.6, learned from r²SCAN without spin), with D3(BJ) added. From 16 choices of reacting atoms it relaxed 80 poses with the bonds half made, tried to climb from 16 of them to saddles, and drove the bonds from 10 other starts, and found 9 paths, repeats included. One of the lowest paths was then tried in DFT. A lower path, or another reaction altogether, may exist. Any barrier between the gas and the path's start wasn't searched for in DFT. Beside those counts, a second search from 40 new starts, with another learned potential, offered DFT no further path. The lowest product was sought from poses of the whole gas, and then by 651 relaxations in another learned potential, with the fragments set down at random sites or as in like cases' products. DFT relaxed 6 of the forms that those searches gave. The times that are listed leave out those searches' runs on the potentials.", "zero_point_terms": "They are harmonic, from the vibrations of 13 atoms at and around the reacting bonds, with all the others held."}, "known_errors": ["This sort of step hasn't been checked against measurements. Where 17 saddles from the same search were set against experiments, mostly for small molecules on silicon and metals, r²SCAN+rVV10's energy from the gas was off by 0.38 eV on average (70% of their mean size), and too low in 16.", "In a random 44 steps with a whole barrier, a harder search from another seed moved that by a mean 0.04 eV (3%), and lowered no highest saddle by over 0.05 eV, but in two it found only a barrier 0.3 or 0.5 eV (5 or 48%) higher. Of eight with a partial or stray path, it lowered one by 1.05 eV (75% of those barriers' mean). Of 11 with no barrier, it gave a saddle in one. ", "Energies are electronic ones, extrapolated to no smearing, with no zero-point, thermal or entropy terms and no spin–orbit coupling. They hold for this slab and coverage, and the slab's size wasn't varied for this case."], "doubts": ["Some of these results are doubtful; see the notes after them."], "reacting_bonds": {"mechanism_searched": "One Cl–F bond parts. The halves were drawn towards open atoms of the surface, but are free to end anywhere, or to part further.", "site_and_mechanism": "with F drawn to Zr and Cl to O", "bonds_to_break": ["F99–Cl97"], "pairs_that_the_search_drew_together": ["Zr85–F99", "O93–Cl97"]}, "outcome": "No barrier was found along this path. DFT followed it downhill to the reacted state. It starts 0.19 eV below the reactants apart, with the gas's nearest atom 3.4 Å from one of the surface's. The lowest product found with no other bond of the gas parted, no halogen in an anion's site and no new bond between anions is ClF₂ (on 1 O and 2 Zr) + F (on 2 Zr).", "values": [{"quantity": "barrier from the path's start to its end", "definition": "No saddle was found, in r²SCAN+rVV10. The other methods didn't test that.", "eV": {"r²SCAN+rVV10": 0.0}}, {"quantity": "reaction energy, with further reactions", "definition": "The energy of the path's end less that of the reactants apart. It's negative where the step releases energy. The product is the minimum in which this path ends, and may not be the lowest. It includes changes that the search didn't ask for (in the path's end, O70–O94 formed).", "eV": {"r²SCAN+rVV10": -4.32, "HSE06-D3(BJ)": -4.39, "rev-vdW-DF2": -3.76, "RPBE": -2.81, "ωB97M-V": -4.79}, "agreement": "The slab's 4 methods with dispersion agree on the sign, and span 1.03 eV, or 24% of r²SCAN+rVV10's value. RPBE, without dispersion, has the same sign as r²SCAN+rVV10.", "zero_point_term_to_add_eV": {"r²SCAN+rVV10": 0.01}}, {"quantity": "reaction energy to the lowest product found", "definition": "The energy of the same bond's splitting, to the lowest product of a separate search over sites and conformers, which a learned potential proposed and DFT relaxed. No path to that product was calculated. This case's series take this value. In it Cl97 is bonded to O90, F100, F98 and Zr87; F99 is bonded to Zr85 and Zr82. The lowest product also has Zr87–O92 formed, and Zr85–O92 parted, which its energy includes.", "eV": {"r²SCAN+rVV10": -4.8, "HSE06-D3(BJ)": -4.73, "rev-vdW-DF2": -4.19, "RPBE": -2.93, "ωB97M-V": -4.9}, "agreement": "The slab's 4 methods with dispersion agree on the sign, and span 0.71 eV, or 15% of r²SCAN+rVV10's value. RPBE, without dispersion, has the same sign as r²SCAN+rVV10."}], "states": {"about": "All of these are r²SCAN+rVV10's, unless a key names another method. An atom's number is its place in the cell, and a bonded neighbour is any atom within about 1.3 times the sum of the covalent radii, which at a saddle can be a mere contact. Energies count from the surface before the step, with any arriving gas far away. A slab's gap and edges are those of the whole thin slab at its k-points, surface states and underside included, so they aren't the material's own. Where a molecule has no bound empty level, its LUMO is a state of its box. The dipole is the whole cell's, and is positive where its positive end is on top.", "in_order": [{"state": "the surface before the step", "is": "a minimum", "bonded_neighbours_Å": {"Zr85": "O77 1.97, O93 1.99, O74 2.07, O92 2.10, O69 2.29", "O93": "Zr85 1.99, Zr81 2.07"}, "bader_charges_e": {"Zr85": 2.61, "O93": -1.27}, "gap_eV": {"r²SCAN+rVV10": 3.98, "HSE06-D3(BJ)": 5.06}, "band_edges_from_the_vacuum_eV": {"r²SCAN+rVV10": {"highest_filled": -7.34, "lowest_empty": -3.36}, "HSE06-D3(BJ)": {"highest_filled": -8.04, "lowest_empty": -2.98}}, "dipole_e_Å": 0.0}, {"state": "the arriving gas", "is": "a molecule of ClF₃", "lengths_Å": {"F99–Cl97": 1.61}, "bonded_neighbours_Å": {"Cl97": "F99 1.61, F98 1.71, F100 1.71", "F99": "Cl97 1.61"}, "bader_charges_e": {"Cl97": 1.31, "F99": -0.37}, "homo_lumo_gap_eV": {"r²SCAN+rVV10": 3.45, "HSE06-D3(BJ)": 5.12}}, {"state": "the path's start", "is": "no minimum, but the point from which DFT's free relaxation began, as the potential's search placed it", "energy_eV": -0.19, "lengths_Å": {"F99–Cl97": 1.62, "Zr85–F99": 3.65, "O93–Cl97": 3.42}}, {"state": "the path's end", "is": "a minimum", "energy_eV": -4.32, "lengths_Å": {"F99–Cl97": 5.68, "Zr85–F99": 4.26, "O93–Cl97": 3.67}, "bonded_neighbours_Å": {"Zr85": "O93 1.98, O77 2.07, O92 2.11, O74 2.13, O69 2.27, F98 2.21", "O93": "Zr85 1.98, Zr81 2.04", "Cl97": "F100 1.64", "F99": "Zr86 2.07, Zr81 2.26"}, "bader_charges_e": {"Zr85": 2.67, "O93": -1.24, "Cl97": 0.39, "F99": -0.76, "sum over the atoms from the gas": -1.55}, "gap_eV": {"r²SCAN+rVV10": 3.64, "HSE06-D3(BJ)": 4.79}, "dipole_e_Å": -0.59, "other_bonds_since_the_reactants": "O67–Zr86, O70–O94, Zr81–F99, Zr82–F98, Zr85–F98 and Zr86–F99 formed, and O70–Zr86 and Cl97–F98 parted"}]}, "structures": {"about": "Positions in Å of the reacting groups and the atoms that hold them, with the vacuum along +z. The minima and saddles are r²SCAN+rVV10's. The slab is periodic in its plane, so two bonded atoms may be printed a cell apart.", "the path's start": "O69 2.94 1.24 13.38; O74 3.20 -1.31 14.00; O77 5.35 1.50 14.30; Zr81 1.65 2.80 14.91; Zr82 1.64 -2.42 14.90; Zr85 4.08 0.22 15.09; Zr86 4.06 5.46 15.09; O92 5.59 -1.08 15.75; O93 2.84 1.48 16.01; Cl97 3.47 0.76 19.29; F98 5.15 1.06 19.15; F99 3.75 9.78 18.61; F100 1.82 0.31 19.36", "the path's end": "O69 3.00 1.20 13.30; O74 3.20 -1.29 13.76; O77 5.30 1.58 14.35; Zr81 1.67 3.05 15.05; Zr82 1.57 -2.21 14.83; Zr85 3.95 0.19 15.09; Zr86 4.59 4.90 14.90; O92 5.63 -0.98 15.63; O93 2.72 1.52 15.88; Cl97 2.44 -0.87 18.65; F98 2.92 -1.38 16.25; F99 3.18 4.22 16.25; F100 2.18 -0.56 20.24"}, "notes_on_the_results": {"doubts": ["By the path's end, O70–O94 formed, and Cl97–F98 parted too. The search didn't ask for that, and the energies include it."]}, "run_times": ["search for the step's paths with the learned potential PET-MAD and D3(BJ) (100 atoms): 1,865 s on 16 vCPUs (AMD EPYC).", "starts for a second search with the learned potential PET-MAD and D3(BJ) (100 atoms): 218 s on 8 vCPUs (Intel Xeon).", "searches for saddles and their ends with a learned potential, and not DFT (100 atoms): 88 s on one shared H100.", "r²SCAN+rVV10 relaxation, with the learned potential PET-MAD choosing the steps, 7 runs (96 to 100 atoms): 79 to 259 s each on 16 vCPUs (AMD EPYC 9755, Intel Xeon, Intel Xeon 6975P-C, Intel Xeon Platinum 8259CL, Intel Xeon Platinum 8488C).", "r²SCAN+rVV10 single point, with a search for lower electronic states, 9 runs (96 to 100 atoms): 115 to 196 s each on 16 vCPUs (AMD EPYC, AMD EPYC 9755, Intel Xeon, Intel Xeon 6975P-C, Intel Xeon Platinum 8375C, Intel Xeon Platinum 8488C).", "r²SCAN+rVV10 relaxation of a molecule in the DFT code, with the learned potential PET-MAD choosing the steps (4 atoms): 16 s on 8 vCPUs (AMD EPYC).", "r²SCAN+rVV10 single point of a molecule in the DFT code, with a search for lower electronic states (4 atoms): 16 s on 8 vCPUs (AMD EPYC).", "r²SCAN+rVV10 search for saddles and their ends in the DFT code, with the learned potential PET-MAD choosing the steps (100 atoms): 845 s on 16 vCPUs (Intel Xeon).", "rev-vdW-DF2 single point, with a search for lower electronic states, 3 runs (96 to 100 atoms): 34 to 71 s each on 16 vCPUs (AMD EPYC, Intel Xeon, Intel Xeon 6975P-C).", "RPBE single point, with a search for lower electronic states, 3 runs (96 to 100 atoms): 35 to 61 s each on 16 vCPUs (AMD EPYC 9755, Intel Xeon).", "HSE06-D3(BJ) single point, with a search for lower electronic states, 2 runs (96 to 100 atoms): 14 to 18 s each on one H100.", "ωB97M-V single point, with a search for lower electronic states, 2 runs (96 to 100 atoms): 32 to 43 s each on one H100.", "rev-vdW-DF2 single point of a molecule in the DFT code, with a search for lower electronic states (4 atoms): 15 s on 8 vCPUs (AMD EPYC).", "RPBE single point of a molecule in the DFT code, with a search for lower electronic states (4 atoms): 6 s on 8 vCPUs (AMD EPYC).", "HSE06-D3(BJ) single point of a molecule in the DFT code, with a search for lower electronic states (4 atoms): 34 s on 8 vCPUs (Intel Xeon).", "ωB97M-V single point of a molecule in the DFT code, with a search for lower electronic states (4 atoms): 63 s on 8 vCPUs (Intel Xeon).", "HSE06-D3(BJ) single point, with a search for lower electronic states (100 atoms): 387 s on 16 vCPUs (Intel Xeon 6975P-C).", "ωB97M-V single point, with a search for lower electronic states (100 atoms): 2,477 s on 16 vCPUs (Intel Xeon).", "r²SCAN+rVV10 force constants by finite differences in the DFT code, 2 runs (96 to 100 atoms): 682 to 1,224 s each on 16 vCPUs (AMD EPYC 9755).", "r²SCAN+rVV10 force constants by finite differences in the DFT code (4 atoms): 137 s on 8 vCPUs (Intel Xeon)."]}